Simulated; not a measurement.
{"formula": "Ba3MgMo2O9", "space_group": "C2", "property": "electric field gradients and quadrupole couplings", "method": {"name": "r²SCAN+U (U = 2.7 eV on Mo)", "program": "dft", "known_error": "In our tests on 74 crystals, none a known magnet or with a U, 83 quadrupole couplings lay typically 10% from the measured ones, but small ones can be far off, and in four salts with nearly degenerate d orbitals Fe's Mössbauer splittings were mostly 1.6 to 3 times too large."}, "notes": ["The gradients are for atoms at rest. Vzz is the tensor's principal value of largest size. A coupling is the size of eQVzz/h, for the isotope's tabulated quadrupole moment Q (Stone, IAEA, INDC(NDS)-0833, 2021). A site's number counts its element's sites in the structure's order.", "The gradients are those of the magnetic state, whose order, uneven filling of the orbitals or slight distortion can give a site a gradient or an asymmetry that the structure's symmetry forbids. Where it makes a site's atoms differ, the largest is given. An NQR line leaves out the hyperfine field of that order, which would split it.", "The remaining notes are on the crystal's structure and ground state.", "The gap in r²SCAN+U may be too narrow, but a U on Mo or W can also open a gap in a crystal that is really a metal.", "r²SCAN+U can choose the wrong magnetic order, or give one to a crystal that really has none.", "A U can give moments to a compound with one d electron that really has none, as it does the metal SrVO₃, and VO₂, whose ions really pair.", "With a U, an order of the d orbitals can distort a crystal far more than it really does."], "caution": "Some of these results are doubtful; see the notes after them.", "values": {"sites": {"Ba1": {"Vzz_1e21_V_per_m2": 1.94, "asymmetry": 0.25, "isotope": "137Ba", "quadrupole_coupling_size_MHz": 11.1, "highest_NQR_line_MHz": 5.6}, "Ba2": {"Vzz_1e21_V_per_m2": 2.85, "asymmetry": 0.8, "isotope": "137Ba", "quadrupole_coupling_size_MHz": 16.3, "highest_NQR_line_MHz": 8.98}, "Mg": {"Vzz_1e21_V_per_m2": 0.159, "asymmetry": 0.28, "Vzz_axis": "along b", "isotope": "25Mg", "quadrupole_coupling_size_MHz": 0.764, "highest_NQR_line_MHz": 0.226}, "Mo": {"Vzz_1e21_V_per_m2": -4.48, "asymmetry": 0.28, "isotope": "95Mo", "quadrupole_coupling_size_MHz": 2.38, "highest_NQR_line_MHz": 0.704}, "O1": {"Vzz_1e21_V_per_m2": 5.2, "asymmetry": 0.03, "isotope": "17O", "quadrupole_coupling_size_MHz": 3.22, "highest_NQR_line_MHz": 0.966}, "O2": {"Vzz_1e21_V_per_m2": -4.46, "asymmetry": 0.71, "isotope": "17O", "quadrupole_coupling_size_MHz": 2.76, "highest_NQR_line_MHz": 0.767}, "O3": {"Vzz_1e21_V_per_m2": 1.32, "asymmetry": 0.51, "isotope": "17O", "quadrupole_coupling_size_MHz": 0.818, "highest_NQR_line_MHz": 0.234}, "O4": {"Vzz_1e21_V_per_m2": 3.74, "asymmetry": 0.94, "isotope": "17O", "quadrupole_coupling_size_MHz": 2.32, "highest_NQR_line_MHz": 0.618}, "O5": {"Vzz_1e21_V_per_m2": 3.15, "asymmetry": 0.29, "isotope": "17O", "quadrupole_coupling_size_MHz": 1.95, "highest_NQR_line_MHz": 0.575}}}, "structure": {"cell": {"a": 10.031, "b": 5.716, "c": 7.052, "beta": 90.93}, "sites": [["Ba", "2a", 0, 0, 0], ["Ba", "4c", 0.1665, 0.4946, 0.3361], ["Mg", "2b", 0, 0.9993, 0.5], ["Mo", "4c", 0.1658, 0.4945, 0.8248], ["O", "2a", 0, 0.4987, 0], ["O", "4c", 0.0862, 0.2519, 0.6735], ["O", "4c", 0.0877, 0.736, 0.681], ["O", "4c", 0.1726, 0.9913, 0.3285], ["O", "4c", 0.247, 0.2735, 0.0012]], "relaxed_in": "r²SCAN+U (U = 2.7 eV on Mo)", "starting_structure": "a calculated one from the Alexandria database"}, "ground_state": {"method": "r²SCAN+U", "program": "dft", "energy_above_hull_meV_per_atom": 12, "magnetic_order": "antiferromagnetic"}, "notes_on_the_results": {"notes": ["Where the asymmetry is near 1, Vzz's sign and axis say little.", "The remaining notes are on the crystal's structure and ground state.", "The crystal's relaxation began in space group P-3m1 with 15 atoms in the primitive cell, and didn't keep that symmetry.", "The electrons with a U may settle in several states, and this is the lowest that a search found in this cell."]}, "run_times": {"this_property": ["r²SCAN+U single point with electric field gradients (30 atoms, 120 k-points, spin-polarised): 2.3 min on 16 vCPUs (AMD EPYC)."]}}